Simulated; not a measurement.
{"formula": "Ba3Zn2Sb4", "space_group": "C2/m", "property": "optical response and colour of a metal", "method": {"name": "r²SCAN+rVV10", "program": "dft", "known_error": "In our tests on 21 metals, its reflectance near 633 nm missed the measured one by 4 percentage points in the median, but by 19 to 28 in copper, TiN and AuAl₂, and in an earlier test by 38 in VN."}, "notes": ["The spectrum is that of independent particles, without local fields or spin–orbit coupling. The free electrons' damping isn't calculated, but taken as 0.1 eV. The transitions between bands are smeared by 0.1 eV, and their lifetimes, which would smooth peaks and dips, are left out.", "A reflectance is a flat surface's at normal incidence, and the colour is that of its mirror reflection in daylight. They and ε are means over polarisations. The film is free-standing and has that mean ε, and the sunlight is AM1.5G. The sphere is far smaller than the wavelength, and a value for a range is a mean over photon energy."], "caution": "Some of these results are doubtful; see the notes after them.", "structure": {"cell": {"a": 17.785, "b": 4.752, "c": 7.654, "beta": 113.07}, "sites": [["Ba", "2a", 0, 0, 0], ["Ba", "4i", 0.1446, 0, 0.5957], ["Zn", "4i", 0.3314, 0, 0.0394], ["Sb", "4i", 0.2062, 0, 0.1688], ["Sb", "4i", 0.4914, 0, 0.3095]], "relaxed_in": "r²SCAN+rVV10", "starting_structure": "a calculated one, made by putting other elements into a structure from the Materials Project or the Crystallography Open Database and relaxing it with the learned potential PET-OMat"}, "values": {"unscreened_plasma_energy_of_free_electrons_eV": null, "polarisation_of_plasmon_and_onset": "none, as they are those of the mean ε", "lowest_plasmon_eV": null, "interband_onset_eV": null, "reflectance_percent": {"450 nm": 43, "550 nm": 44, "633 nm": 41, "650 nm": 40}, "permittivity_at_633_nm": {"ε1": 18, "ε2": 8.1}, "interband_ε2": {"0.5 eV": 1.0, "0.75 eV": 1.6, "1 eV": 2.7, "1.25 eV": 2.5, "1.5 eV": 3.0, "2 eV": 9.1, "3 eV": 15, "5 eV": 7.2}, "colour_CIELAB": {"L*": 72, "a*": -1, "b*": 0, "C*": 1}, "sunlight_absorbed_by_an_opaque_piece_percent": 63, "daylight_through_a_10_nm_film_percent": 29, "width_of_hyperbolic_range_eV": 0.13, "absorption_of_a_small_sphere_in_water_um2_per_um3": {"400 to 700 nm": 8.2, "700 to 1350 nm": 1.5}, "mean_interband_ε2_from_800_to_2500_nm": 2.2}, "ground_state": {"method": "r²SCAN+rVV10", "program": "dft", "energy_above_hull_meV_per_atom": 10, "magnetic_order": "none"}, "notes_on_the_results": {"notes": ["In this method it is a semimetal, whose few free carriers depend on how the Fermi level is smeared. Their plasma energy comes out about 1.2 eV (1.6 along c, 1.4 along b and 0.3 perpendicular to the bc plane), which is too rough to count as a value, and the plasmon gets none either.", "Up to 8 eV, the mean ε₂ of the transitions between bands has a local peak of 16 at 3.4 eV. It is already over 1 at 0.3 eV, the lowest energy that is looked at, so no onset is given.", "At 633 nm, depending on the polarisation, the reflectance runs from 39 to 45%, a contrast of 5 points by the unrounded values.", "The absorption of a small sphere of it in water has no strong, clear peak between 0.5 and 5 eV, but rises to 73 μm² per μm³ by 5 eV. The sphere's plasmon needs ε₁ near −3.5 and a small ε₂.", "From 0.3 eV, the lowest energy that is looked at, to 0.43 eV the crystal is hyperbolic: ε₁ is negative for one polarisation and positive for another, and in both larger in size than ε₂. The loss matters least at 0.32 eV, where ε is −18 + 9.1i along c and 13 + 0.49i perpendicular to the bc plane. Its upper end is set by the negative ε₁, and just beyond it ε is −3.5 + 3.7i at 3° from c.", "The remaining notes are on the crystal's structure and ground state.", "The ground state's bands, in r²SCAN+rVV10, touch or overlap only slightly, and that functional can close a real gap."]}, "run_times": {"this_property": ["r²SCAN+rVV10 single point with independent-particle optics (9 atoms, 243 k-points, 153 bands, k·p interpolation between the k-points): 54 s on 16 vCPUs (AMD EPYC)."]}}